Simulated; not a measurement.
{"formula": "Fe2GeSi", "space_group": "P4/mmm", "property": "electric field gradients and quadrupole couplings", "method": {"name": "r²SCAN", "program": "dft", "known_error": "In our tests on 74 crystals, 83 quadrupole couplings of various elements lay typically 10% from the measured ones, and within 25% four times in five, though small ones can be far off."}, "notes": ["The gradients are for atoms at rest. Vzz is the tensor's principal value of largest size. A coupling is the size of eQVzz/h, for the isotope's tabulated quadrupole moment Q (Stone, IAEA, INDC(NDS)-0833, 2021).", "The remaining notes are on the crystal's structure and ground state.", "r²SCAN puts the magnetic metals Cr, Fe and Co too low in energy beside many of their compounds, so one that has been made can seem unstable, most of all where that element is among its competing phases."], "caution": "Some of these results are doubtful; see the notes after them.", "values": {"sites": {"Fe": {"Vzz_1e21_V_per_m2": 0.35, "asymmetry": 0.0}, "Ge": {"Vzz_1e21_V_per_m2": -0.24, "asymmetry": 0.0, "Vzz_axis": "along c", "isotope": "73Ge", "quadrupole_coupling_size_MHz": 1.12, "highest_NQR_line_MHz": 0.187}, "Si": {"Vzz_1e21_V_per_m2": -0.02}}}, "structure": {"cell": {"a": 2.789, "c": 5.61}, "sites": [["Fe", "2g", 0, 0, 0.2593], ["Ge", "1c", 0.5, 0.5, 0], ["Si", "1d", 0.5, 0.5, 0.5]], "relaxed_in": "r²SCAN", "starting_structure": "a calculated one from the Alexandria database"}, "ground_state": {"method": "r²SCAN", "program": "dft", "energy_above_hull_meV_per_atom": 231, "magnetic_order": "none"}, "notes_on_the_results": {"notes": ["By Löwdin's projections, Ge's p orbital along the axis of Vzz holds 0.96 electrons, and the two across it 0.95 each on average. These counts move charge from anions to cations, so they compare only between sites with like neighbours, and to about 0.03 electron. In our tests an imbalance of under 0.2 electron followed the gradient poorly.", "At Fe and Si, a coarser mesh of k-points may change the gradient by up to a quarter, or by 0.04 × 10²¹ V/m² where it is small.", "At Si the asymmetry comes out as 0.00. Only Vzz is given as a value, and it shows only that the gradient is near zero, since in a metal so small a one may be mostly the k-mesh's noise."]}, "run_times": {"this_property": ["r²SCAN single point with electric field gradients (4 atoms, 21,952 k-points): 15 s on 16 vCPUs (AMD EPYC).", "r²SCAN single point with electric field gradients (4 atoms, 8,820 k-points): 24 s on 4 vCPUs (AMD EPYC).", "r²SCAN single point (4 atoms, 4,608 k-points): 16 s on 4 vCPUs (AMD EPYC).", "Together these used 6.7 vCPU-minutes."]}}